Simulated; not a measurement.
{"formula": "Rh5Ir2Pt5", "space_group": "C2/m", "property": "Bader charges", "method": {"name": "r²SCAN, with Bader's analysis of the density", "program": "our DFT code", "known_error": "In our tests on over 100 crystals, our DFT code's and VASP's mean charges of an element differed by 0.01 e in the median, and by about 0.3 e at most, in perchlorates, where our DFT code's match a calculation with all the electrons."}, "notes": ["A Bader charge is not an oxidation state: in a salt it's usually smaller, and in an alloy it also counts how the atoms share the space.", "Our own script averages the atoms' charges, and gives any maximum of the density on a bond between two like atoms of a non-metal or metalloid to those atoms.", "Electrons between the atoms, as in an electride, count as an atom's unless the density has a maximum there.", "The values leave out spin–orbit coupling."], "values": {"mean_charges_e": {"Rh": 0.17, "Ir": 0.04, "Pt": -0.18}, "mean_basin_volumes_Å3": {"Rh": 13.4, "Ir": 15.0, "Pt": 15.3}}, "structure": {"cell": {"a": 11.614, "b": 3.858, "c": 8.653, "beta": 116.66}, "sites": [["Rh", "2a", 0, 0, 0], ["Rh", "4i", 0.1666, 0, 0.499], ["Rh", "4i", 0.2526, 0, 0.2535], ["Ir", "4i", 0.0835, 0, 0.7467], ["Pt", "2d", 0, 0.5, 0.5], ["Pt", "4i", 0.333, 0, 0.9992], ["Pt", "4i", 0.4154, 0, 0.7483]], "relaxed_in": "r²SCAN", "starting_structure": "a calculated one from the Alexandria database"}, "ground_state": {"method": "r²SCAN", "program": "our DFT code", "energy_above_hull_meV_per_atom": 50, "magnetic_order": "none"}, "run_times": {"this_property": ["Our DFT code, r²SCAN single point with Bader charges (12 atoms, 525 k-points): 45 s on 16 vCPUs (Intel Xeon)."]}}